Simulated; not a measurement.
{"formula": "CeSmN2", "space_group": "R-3m", "property": "plasma frequency and Fermi velocity", "method": {"name": "r²SCAN", "program": "Our DFT code and BoltzTraP2 26.3.1", "known_error": "In our tests on 28 metals, its plasma frequencies missed the measured ones by 13% in the median and were mostly too high, most of all in the magnets Fe and FeSn, at 1.7 and 2.6 times the measured."}, "notes": ["BoltzTraP2 interpolated the bands from 484 irreducible k-points. The sums over the Fermi surface are at 300 K, without spin–orbit coupling. The plasma frequency is Drude's, unscreened. All electrons are taken to have one mean free path λ, which isn't calculated. Correlations that make electrons heavier are left out.", "These are the figures of the magnetic order that is given, and can change much with that order.", "Where Ce's 4f states lie at the Fermi level, their correlation can make the real velocity and plasma frequency far lower.", "The remaining notes are on the crystal's structure and ground state.", "Sm is calculated as trivalent, with its 4f electrons held in the core, so their moment and levels are left out. Its PAW file is pslibrary's, regenerated with an added f projector that was set by agreement with VASP.", "r²SCAN leaves the 4f electron of trivalent Ce at the Fermi level, which can make an insulator a metal. A partly filled 4f shell has several states in r²SCAN, and a calculation can end in one that is up to 0.1 eV per atom above the lowest.", "r²SCAN can give a metal moments that are too large, or that the real one lacks, and can choose the wrong order."], "caution": "The crystal's structure or ground state is in some doubt; see the notes after the results.", "values": {"plasma_frequency_eV": 2.33, "rms_fermi_velocity_1e5_m_per_s": 2.47, "resistivity_times_mean_free_path_1e-16_ohm_m2": 27.2, "lowest_plasma_frequency_eV": 1.96, "highest_plasma_frequency_eV": 2.49, "resistivity_times_mean_free_path_along_best_axis_1e-16_ohm_m2": 23.8, "resistivity_times_mean_free_path_along_worst_axis_1e-16_ohm_m2": 38.0}, "structure": {"cell": {"a": 3.577, "c": 17.537}, "sites": [["Ce", "3a", 0, 0, 0], ["Sm", "3b", 0, 0, 0.5], ["N", "6c", 0, 0, 0.2516]], "relaxed_in": "r²SCAN", "starting_structure": "a calculated one from the Alexandria database"}, "ground_state": {"method": "r²SCAN", "program": "our DFT code", "energy_above_hull_meV_per_atom": 0, "magnetic_order_without_the_4f_moments_of_Sm": "antiferromagnetic", "kind_of_order_is_decided_in_this_method": false}, "notes_on_the_results": {"notes": ["The plasma frequency is 2.49 eV in the ab plane and 1.96 along c, with a root mean square of 2.33. On their own k-mesh, these sums have 0.55 states per eV and atom at the Fermi level.", "The resistivity times λ is 23.8 × 10⁻¹⁶ Ω m² in the ab plane and 38.0 along c, with a harmonic mean of 27.2.", "The remaining notes are on the crystal's structure and ground state.", "The magnetic order is undecided, since the lowest states are too close to rank with confidence."]}, "run_times": {"this_property": ["Our DFT code, r²SCAN single point with band energies, 5 runs (8 atoms, 2,000 k-points, spin-polarised): from 32 s (bands at 72 k-points) to 61 s (bands at 320 k-points) on 16 vCPUs (Intel Xeon), summing to 3.8 min.", "BoltzTraP2, band interpolation and Boltzmann transport, 3 runs (8 atoms, 6 bands): from 4 s (72 irreducible k-points) to 6 s (484 irreducible k-points) on 4 vCPUs (Intel Xeon), summing to 16 s.", "Together these used 62 vCPU-minutes."]}}